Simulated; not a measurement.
{"formula": "V3Ir2Pt", "space_group": "Imma", "property": "magnetic ground state among collinear orders", "method": {"name": "r²SCAN", "program": "dft", "known_error": "On metals of V to Ni other than oxides and halides in our tests, it told rightly whether a magnet has a net moment or is an antiferromagnet in 82 of 96, made strong magnets' net moments 14% too large on average, and gave moments to 13 of 22 that have no magnetic order. Its competing phases and elements may have used any of our builds. Put on one zero, their energies agreed within 0.13 meV per atom in nine of ten, but about one magnetic run in fifty ended in another state."}, "notes": ["The moments are spins alone, and a site's is that within a sphere whose radius is about 0.4 of its atom's shortest bond.", "A label such as V1 counts that element's sites, in the structure's order.", "The values with spin–orbit coupling rest on a further run, with no atom moved and the spins started along c. All the others leave it out.", "Moments that are too large can reverse the polarisation's sign, as they do in iron.", "In our tests r²SCAN made most magnetic metals' net moments too large, a few by over half. A weak moment can be several times too large, and even a large one may not be real."], "caution": "Some of these results are doubtful; see the notes after them.", "values": {"magnetic_order": "ferrimagnetic", "kind_of_order_is_decided_in_this_method": false, "net_moment_μB_per_formula_unit": 0.24, "magnetisation_T": 0.034, "site_moments_μB": {"V1": 0.47, "V2": [0.68, -0.91]}, "spin_polarisation_at_fermi_level_percent": -11, "with_spin_orbit": {"sizes_of_spin_moments_μB": {"V": {"from": 0.44, "to": 0.92}}, "net_spin_moment_μB_per_formula_unit": 0.22}, "without_it_on_the_same_k_points": {"sizes_of_spin_moments_μB": {"V": {"from": 0.47, "to": 0.92}}, "net_spin_moment_μB_per_formula_unit": 0.25}, "list_of_orders": [{"order": "the ground state's order (spins opposed in half of the V1–V2 pairs at 2.71 Å, all of the V2–V2 pairs at 2.75 Å and none at 3.60 Å)", "energy_meV_per_magnetic_atom": -13.6}, {"order": "spins opposed in all of the V2–V2 pairs at 2.75 Å and none at 3.60 Å (0.8 μB on only 2/3 of the V)", "energy_meV_per_magnetic_atom": -13.3}, {"order": "spins opposed in all of the V1–V2 pairs at 2.71 Å, none of the V2–V2 pairs at 2.75 Å and none at 3.60 Å", "energy_meV_per_magnetic_atom": -10.3}, {"order": "no moments", "energy_meV_per_magnetic_atom": 0}]}, "structure": {"cell": {"a": 3.866, "b": 7.42, "c": 11.578}, "sites": [["V", "4a", 0, 0, 0], ["V", "8h", 0, 0.0081, 0.3355], ["Ir", "4e", 0, 0.25, 0.1652], ["Ir", "4e", 0, 0.25, 0.5029], ["Pt", "4e", 0, 0.25, 0.832]], "relaxed_in": "r²SCAN", "starting_structure": "a calculated one from the Alexandria database"}, "ground_state": {"method": "r²SCAN", "program": "dft", "energy_above_hull_meV_per_atom": 32}, "notes_on_the_results": {"notes": ["Another order lies about as low in the rougher runs, and the net moment is small, so the kind of order isn't decided.", "By their coarse meshes of k-points, the list's energies can be several meV off.", "The polarisation is averaged over about 0.1 eV, and is negative since it favours the minority spin.", "Spins are opposed in half of the V1–V2 pairs at 2.71 Å and in all of the V2–V2 pairs at 2.77 Å.", "This is the lowest state found from 23 collinear starts. The list's distances and energies, per V, are from rougher runs with fewer k-points, on the structure relaxed from parallel spins. With the two compared states relaxed and with the full k-points, this state lies 14.3 meV per V below the state without moments. The list leaves out further states, from −7.9 up."]}}